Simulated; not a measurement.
{"formula": "Mn5Ga3", "space_group": "Cmmm", "property": "Bader charges", "method": {"name": "r²SCAN, with Bader's analysis of the density", "program": "our DFT code", "known_error": "In our tests on over 100 crystals, our DFT code's and VASP's mean charges of an element differed by 0.01 e in the median, and by about 0.3 e at most, in perchlorates, where our DFT code's match a calculation with all the electrons."}, "notes": ["Sites are numbered by element in the order of the structure's list, and are given only where an element's atoms differ by 0.05 e or more.", "A Bader charge is not an oxidation state: in a salt it's usually smaller, and in an alloy it also counts how the atoms share the space.", "Our own script averages the atoms' charges, and gives any maximum of the density on a bond between two like atoms of a non-metal or metalloid to those atoms.", "Electrons between the atoms, as in an electride, count as an atom's unless the density has a maximum there.", "The remaining notes are on the crystal's structure and ground state.", "A non-collinear magnetic order, of which none was calculated, may be lower.", "r²SCAN can give a metal moments that are too large, or that the real one lacks, and can choose the wrong order.", "r²SCAN's large moments on Mn made several metals' volumes over 5% too large in our tests."], "caution": "The crystal's structure or ground state is in some doubt; see the notes after the results.", "values": {"mean_charges_e": {"Mn": 0.25, "Ga": -0.42}, "charges_of_unlike_sites_e": {"Mn1": 0.17, "Mn2": 0.26, "Mn3": 0.28, "Ga1": -0.36, "Ga2": -0.44}, "mean_basin_volumes_Å3": {"Mn": 13.0, "Ga": 16.0}}, "structure": {"cell": {"a": 7.321, "b": 7.878, "c": 3.927}, "sites": [["Mn", "2a", 0, 0, 0], ["Mn", "4e", 0.25, 0.25, 0], ["Mn", "4h", 0.2567, 0, 0.5], ["Ga", "2b", 0.5, 0, 0], ["Ga", "4j", 0, 0.2375, 0.5]], "relaxed_in": "r²SCAN", "starting_structure": "a calculated one from the Alexandria database"}, "ground_state": {"method": "r²SCAN", "program": "our DFT code", "energy_above_hull_meV_per_atom": 25, "magnetic_order": "antiferromagnetic"}, "notes_on_the_results": {"notes": ["The remaining notes are on the crystal's structure and ground state.", "In its magnetic order, a distortion shifts atoms by up to 0.09 Å, which is averaged out in the structure that is given."]}, "run_times": {"this_property": ["Our DFT code, r²SCAN single point with Bader charges (16 atoms, 400 k-points, spin-polarised): 66 s on 16 vCPUs (AMD EPYC)."]}}